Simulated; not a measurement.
{"material": "amorphous Er₀.₇Al₀.₃O₀.₉₁N₀.₃₉ on monolayer WSe₂", "family": "amorphous insulators on monolayer channels", "design": {"channel": "WSe2", "host": "Er", "guest": "Al", "share": 0.3, "nitrogen": 0.3}, "what": "one periodic stack of amorphous Er₀.₇Al₀.₃O₀.₉₁N₀.₃₉ and monolayer WSe₂, with two interfaces", "formula": "Al17Er40W12H8N23O55Se24", "method": "A stack is periodic, with one perfect trigonal prismatic sheet of 12 formula units between the two faces of a film of the insulator. The film was melted and quenched alone by the learned potential PET-MAD, with every mass set to 25 u, and four hydrogens on each face, which extra anions balance (two H₂O in an oxide). Restraints kept it within 21 Å, the anions apart, and each hydrogen on an anion near its face. That potential, with D3's dispersion, laid the sheet on the film and set the stack's height. Then r²SCAN+rVV10 relaxed its atoms for up to about eight steps at Γ, and r²SCAN at one other k-point lined up the sheet and the film's middle by the potentials at their atoms. The insulator's edges are medians over 6 cells of the glass alone, which PET-MAD quenched and r²SCAN relaxed. They are from PBE0 with 1/ε∞ of exact exchange, in one snapshot of PET-MAD's zero-point and 300 K vibrations. The sheet is cut from the 2H crystal, as r²SCAN+rVV10 relaxes that. Its edges are the free sheet's in HSE06, each moved as spin–orbit coupling moves r²SCAN's. The code is our DFT code, but for the crystal, the spin–orbit shifts and the glass's ε∞, which are VASP's.", "check_against_measurements": {"summary": "This method failed its check, against 20 barriers for holes by photoemission on MoS₂ and WS₂ of one or more layers. A change of insulator was 1.31 eV off (root mean square), where 0.5 was allowed and predicting no change gives 1.28. The values were 1.0 eV off, and the worst, one each of TiO₂ and ZnO, 2.5 eV. Three changes of channel on silica were 0.95 eV off, against 0.57. Six conduction edges by internal photoemission were from 0.4 eV too low to 1.4 eV too high. These figures are from before hydrogen was tethered to the anions in the melt. The channel's gap, which the barrier for electrons subtracts, is unchecked, as are the density, the permittivity and the bonds.", "properties": {}}, "known_limit": "Where our DFT code holds a lanthanide's 4f shell in the core, it uses pslibrary's PAW files with an added f projector. That projector was set by agreement with VASP, so a repeat in VASP isn't wholly independent.", "caveats": ["The barriers rest on the dipoles of the film's faces, which the potential and the assumed amount of hydrogen set, and the standard errors leave that out. The potential feels no long-range field, and nothing keeps a film unpolarised. So a stack's barriers are for the film's middle, between faces whose own can differ by 2 eV. An insulator that is grown on a sheet may meet it quite differently, and its screening of the sheet's gap isn't included.", "A stack has a gap if r²SCAN gives it over 0.3 eV at its one k-point. The others are averaged in, and the mean is unsound if they are the majority.", "The learned potential treated Er as Y. DFT has Er with its 4f shell in the core, so the edges leave out any 4f levels.", "By our own rule, a cell is partly crystallised if its cations' strongest Bragg peak is over half a perfect crystal's. Glassy ones have 0.15 to 0.4 of it, and some lie between.", "The hybrid's gaps of these glasses can miss those of real films by about 2 eV either way. Silica's is 9.9 eV against a measured 8.9 (Afanas'ev and Stesmans, 2000).", "The quick quench leaves defects in some films, such as molecules of water, or silicon with under four anions."], "this_stack": {"electron_barrier_ev": 2.727, "hole_barrier_ev": -0.445, "r2scan_gap_at_one_k_point_ev": 0.096}, "mean_of_all_stacks": {"electron_barrier_ev": 2.279, "hole_barrier_ev": 0.004, "percent_with_a_gap": 87.5}, "partly_crystallised": false, "strongest_bragg_peak_of_the_cations": 0.373, "closest_pair_across_without_hydrogen": {"atoms": "Se–Er", "angstrom": 3.01}, "hydrogens_on_no_anion": 0, "oxygens_with_two_or_more_hydrogens": 0, "quench_ps": 13.8, "structure_from_learned_potential": {"lattice_angstrom": [[11.424, 0.0, 0.0], [-5.712, 9.894, 0.0], [0.0, 0.0, 25.711]], "sites_fractional": [["W", 0.1476, 0.6385, 0.0683], ["Se", 0.8152, 0.304, 0.002], ["Se", 0.8141, 0.3052, 0.1316], ["W", 0.3133, 0.9711, 0.067], ["Se", 0.9824, 0.6389, 0.0025], ["Se", 0.9797, 0.6378, 0.1318], ["W", 0.1441, 0.1353, 0.0666], ["Se", 0.8156, 0.8067, 0.0023], ["Se", 0.8136, 0.8049, 0.131], ["W", 0.3145, 0.4734, 0.066], ["Se", 0.9798, 0.1383, 0.0017], ["Se", 0.9816, 0.1393, 0.1333], ["W", 0.4814, 0.8055, 0.0674], ["Se", 0.1445, 0.4714, 0.0036], ["Se", 0.149, 0.4712, 0.1321], ["W", 0.4832, 0.3039, 0.0655], ["Se", 0.1469, 0.9707, 0.0018], ["Se", 0.1471, 0.971, 0.1317], ["W", 0.648, 0.6376, 0.0664], ["Se", 0.3129, 0.3039, 0.0019], ["Se", 0.3155, 0.305, 0.1277], ["W", 0.8159, 0.9739, 0.0675], ["Se", 0.4831, 0.6409, 0.0022], ["Se", 0.4805, 0.6367, 0.131], ["W", 0.6481, 0.1387, 0.0669], ["Se", 0.3133, 0.8032, 0.0033], ["Se", 0.3152, 0.806, 0.1324], ["W", 0.8144, 0.4707, 0.0663], ["Se", 0.4809, 0.1358, 0.0011], ["Se", 0.4805, 0.1379, 0.131], ["W", 0.9818, 0.8058, 0.0672], ["Se", 0.6491, 0.472, 0.001], ["Se", 0.647, 0.4696, 0.13], ["W", 0.9804, 0.3038, 0.0677], ["Se", 0.6491, 0.9719, 0.0027], ["Se", 0.6482, 0.9731, 0.1317], ["O", 0.2461, 0.9372, 0.6759], ["O", 0.452, 0.3324, 0.2531], ["Er", 0.5372, 0.742, 0.7381], ["Al", 0.0646, 0.8035, 0.6854], ["O", 0.2827, 0.8613, 0.7816], ["O", 0.4411, 0.202, 0.631], ["O", 0.0835, 0.424, 0.5334], ["N", 0.917, 0.7498, 0.2746], ["O", 0.7609, 0.8622, 0.5887], ["Al", 0.6819, 0.2995, 0.3143], ["N", 0.4782, 0.9142, 0.8822], ["O", 0.6866, 0.4663, 0.6479], ["N", 0.662, 0.9326, 0.3896], ["Er", 0.1902, 0.0857, 0.6417], ["Er", 0.5292, 0.7957, 0.4599], ["N", 0.7598, 0.3165, 0.7265], ["O", 0.3548, 0.5779, 0.4705], ["Al", 0.4864, 0.1051, 0.4831], ["N", 0.0158, 0.8147, 0.7525], ["O", 0.8126, 0.3729, 0.5807], ["O", 0.671, 0.277, 0.2474], ["N", 0.3136, 0.5212, 0.8935], ["O", 0.8915, 0.1648, 0.7663], ["O", 0.611, 0.7061, 0.325], ["O", 0.7575, 0.9398, 0.685], ["Al", 0.3562, 0.1923, 0.3872], ["O", 0.1468, 0.4448, 0.3755], ["O", 0.2381, 0.2934, 0.5081], ["O", 0.1165, 0.6757, 0.4934], ["Er", 0.2673, 0.6394, 0.5375], ["N", 0.9309, 0.2881, 0.6591], ["Er", 0.5326, 0.4777, 0.3328], ["Al", 0.6516, 0.0327, 0.8588], ["O", 0.2319, 0.0251, 0.5678], ["O", 0.4762, 0.8204, 0.5412], ["N", 0.0203, 0.8953, 0.4837], ["N", 0.5902, 0.6276, 0.8003], ["Er", 0.4243, 0.7209, 0.3102], ["Er", 0.2503, 0.2869, 0.2383], ["O", 0.3682, 0.8036, 0.3895], ["O", 0.4458, 0.9398, 0.2858], ["Er", 0.6982, 0.0855, 0.7201], ["O", 0.3107, 0.3396, 0.8003], ["Er", 0.9712, 0.4635, 0.3613], ["O", 0.6079, 0.1243, 0.438], ["Er", 0.7701, 0.1701, 0.586], ["Al", 0.0156, 0.9641, 0.4189], ["Al", 0.9771, 0.3174, 0.7315], ["O", 0.8161, 0.0763, 0.8748], ["N", 0.9804, 0.425, 0.2614], ["N", 0.878, 0.8219, 0.3809], ["Er", 0.5558, 0.2885, 0.7062], ["O", 0.1533, 0.3724, 0.7326], ["Er", 0.0987, 0.3276, 0.6084], ["Er", 0.4845, 0.7235, 0.8549], ["Er", 0.4381, 0.123, 0.2577], ["Er", 0.8242, 0.7296, 0.801], ["Al", 0.7467, 0.8585, 0.3559], ["Er", 0.0801, 0.8083, 0.5533], ["O", 0.7202, 0.446, 0.4916], ["O", 0.6069, 0.0421, 0.635], ["O", 0.2317, 0.7674, 0.594], ["Er", 0.0871, 0.669, 0.7779], ["Er", 0.7752, 0.3708, 0.8086], ["N", 0.0891, 0.2199, 0.298], ["Er", 0.8849, 0.1732, 0.2804], ["Er", 0.7963, 0.6761, 0.4652], ["Er", 0.8849, 0.9733, 0.5217], ["N", 0.5077, 0.2114, 0.344], ["O", 0.2393, 0.292, 0.6518], ["Al", 0.4896, 0.4458, 0.7859], ["Er", 0.4201, 0.0486, 0.822], ["O", 0.5624, 0.1423, 0.5448], ["O", 0.2731, 0.5568, 0.6192], ["Er", 0.8767, 0.4546, 0.6618], ["Er", 0.4497, 0.4429, 0.4771], ["O", 0.5397, 0.7847, 0.2368], ["Al", 0.3553, 0.9112, 0.7193], ["O", 0.8332, 0.959, 0.2955], ["O", 0.019, 0.6713, 0.378], ["O", 0.9404, 0.9577, 0.8112], ["O", 0.0063, 0.4397, 0.7872], ["O", 0.5774, 0.6699, 0.6617], ["Er", 0.195, 0.8174, 0.4245], ["Er", 0.8215, 0.5299, 0.2449], ["Al", 0.8924, 0.6863, 0.3426], ["O", 0.6472, 0.5538, 0.242], ["Al", 0.2399, 0.6819, 0.6531], ["Er", 0.1332, 0.3637, 0.4569], ["N", 0.1879, 0.0231, 0.3881], ["Er", 0.1964, 0.4446, 0.814], ["N", 0.0795, 0.6449, 0.6871], ["Al", 0.8804, 0.9486, 0.6407], ["O", 0.1611, 0.1171, 0.7285], ["N", 0.9757, 0.8529, 0.6375], ["Er", 0.6065, 0.3506, 0.5698], ["O", 0.8002, 0.1005, 0.5125], ["N", 0.7728, 0.4824, 0.3332], ["Er", 0.6652, 0.3467, 0.421], ["Er", 0.7295, 0.764, 0.247], ["O", 0.5696, 0.3496, 0.7918], ["O", 0.7088, 0.7926, 0.484], ["Er", 0.404, 0.997, 0.5994], ["O", 0.4368, 0.4037, 0.7167], ["Er", 0.2291, 0.1045, 0.4919], ["N", 0.405, 0.8031, 0.6837], ["O", 0.3321, 0.955, 0.4853], ["N", 0.4405, 0.2302, 0.4575], ["O", 0.9938, 0.1079, 0.4389], ["N", 0.5424, 0.5063, 0.5599], ["Al", 0.2527, 0.2968, 0.7275], ["Al", 0.2185, 0.3667, 0.34], ["Al", 0.8393, 0.0325, 0.8116], ["O", 0.8894, 0.5935, 0.8235], ["O", 0.2296, 0.0879, 0.2518], ["O", 0.3325, 0.4932, 0.2925], ["Er", 0.0585, 0.987, 0.3047], ["N", 0.9025, 0.3662, 0.4368], ["Er", 0.8087, 0.1387, 0.4295], ["Er", 0.9252, 0.4797, 0.51], ["O", 0.6371, 0.1742, 0.8432], ["Er", 0.5236, 0.0088, 0.3639], ["Al", 0.0901, 0.9891, 0.7766], ["Er", 0.5664, 0.8319, 0.6187], ["O", 0.8737, 0.6498, 0.5469], ["O", 0.2322, 0.0696, 0.8232], ["O", 0.7773, 0.2235, 0.3403], ["Er", 0.7444, 0.6618, 0.6069], ["N", 0.646, 0.9276, 0.7958], ["N", 0.3365, 0.3427, 0.3801], ["O", 0.4887, 0.0752, 0.7373], ["O", 0.3422, 0.6448, 0.7929], ["O", 0.6181, 0.5268, 0.4149], ["Er", 0.428, 0.476, 0.6329], ["O", 0.9914, 0.095, 0.6007], ["H", 0.5338, 0.4212, 0.2396], ["H", 0.0838, 0.4727, 0.2596], ["H", 0.9552, 0.4031, 0.2229], ["H", 0.528, 0.8559, 0.2232], ["H", 0.4513, 0.9237, 0.9191], ["H", 0.2676, 0.5434, 0.9228], ["H", 0.3368, 0.4539, 0.9097], ["H", 0.2581, 0.166, 0.8224]]}, "structure_after_r2scan": {"lattice_angstrom": [[11.424, 0.0, 0.0], [-5.712, 9.894, 0.0], [0.0, 0.0, 25.711]], "sites_fractional": [["W", 0.1444, 0.5958, 0.0703], ["Se", 0.8113, 0.2628, 0.0036], ["Se", 0.8102, 0.2609, 0.1341], ["W", 0.3092, 0.9292, 0.0695], ["Se", 0.978, 0.5963, 0.005], ["Se", 0.9764, 0.5964, 0.1347], ["W", 0.1404, 0.093, 0.069], ["Se", 0.8105, 0.7626, 0.0046], ["Se", 0.8097, 0.7641, 0.1336], ["W", 0.3118, 0.432, 0.0689], ["Se", 0.9774, 0.0968, 0.0029], ["Se", 0.9768, 0.096, 0.1351], ["W", 0.4777, 0.7624, 0.0693], ["Se", 0.1431, 0.4295, 0.0048], ["Se", 0.1441, 0.4273, 0.135], ["W", 0.4801, 0.2635, 0.069], ["Se", 0.1433, 0.9287, 0.0038], ["Se", 0.1436, 0.9292, 0.135], ["W", 0.6425, 0.5941, 0.0695], ["Se", 0.3104, 0.2625, 0.0046], ["Se", 0.3097, 0.2621, 0.1323], ["W", 0.8122, 0.9325, 0.0684], ["Se", 0.479, 0.597, 0.0041], ["Se", 0.4779, 0.5967, 0.1349], ["W", 0.6443, 0.0964, 0.0685], ["Se", 0.3098, 0.7619, 0.0048], ["Se", 0.312, 0.7634, 0.1348], ["W", 0.8101, 0.4283, 0.0693], ["Se", 0.4765, 0.0957, 0.004], ["Se", 0.4774, 0.0958, 0.1342], ["W", 0.9786, 0.7643, 0.0695], ["Se", 0.6449, 0.4293, 0.0038], ["Se", 0.6444, 0.429, 0.1344], ["W", 0.977, 0.2613, 0.0692], ["Se", 0.644, 0.9293, 0.0034], ["Se", 0.645, 0.9311, 0.1333], ["O", 0.2589, 0.948, 0.6742], ["O", 0.4532, 0.345, 0.2582], ["Er", 0.5616, 0.7635, 0.7324], ["Al", 0.074, 0.8203, 0.6821], ["O", 0.2899, 0.87, 0.7788], ["O", 0.4493, 0.2043, 0.6312], ["O", 0.0812, 0.4346, 0.5338], ["N", 0.909, 0.7554, 0.2794], ["O", 0.7653, 0.8622, 0.5877], ["Al", 0.6764, 0.3009, 0.3183], ["N", 0.4861, 0.926, 0.8771], ["O", 0.6919, 0.4714, 0.6443], ["N", 0.6335, 0.9283, 0.3913], ["Er", 0.2185, 0.1005, 0.64], ["Er", 0.5443, 0.8174, 0.4716], ["N", 0.7712, 0.3306, 0.7229], ["O", 0.3737, 0.6081, 0.4745], ["Al", 0.4871, 0.1169, 0.4822], ["N", 0.0233, 0.8288, 0.749], ["O", 0.8112, 0.3757, 0.5778], ["O", 0.6605, 0.2755, 0.2515], ["N", 0.3203, 0.5595, 0.8891], ["O", 0.9007, 0.1795, 0.7637], ["O", 0.6107, 0.7116, 0.3265], ["O", 0.7614, 0.9459, 0.683], ["Al", 0.3484, 0.2003, 0.3886], ["O", 0.1346, 0.4459, 0.3792], ["O", 0.2313, 0.3043, 0.5081], ["O", 0.117, 0.6888, 0.4954], ["Er", 0.2642, 0.6492, 0.5368], ["N", 0.9349, 0.3003, 0.6578], ["Er", 0.5246, 0.4864, 0.3362], ["Al", 0.6601, 0.0475, 0.8547], ["O", 0.2525, 0.035, 0.563], ["O", 0.4723, 0.8353, 0.5479], ["N", 0.0254, 0.9091, 0.4846], ["N", 0.6069, 0.6475, 0.7938], ["Er", 0.4267, 0.736, 0.3159], ["Er", 0.2529, 0.2971, 0.2437], ["O", 0.3228, 0.7888, 0.3776], ["O", 0.4557, 0.9587, 0.2917], ["Er", 0.7105, 0.1016, 0.7165], ["O", 0.3235, 0.3621, 0.7964], ["Er", 0.9605, 0.4652, 0.3677], ["O", 0.6121, 0.1505, 0.4364], ["Er", 0.7792, 0.1774, 0.5813], ["Al", 0.0114, 0.9749, 0.4204], ["Al", 0.9861, 0.3337, 0.7294], ["O", 0.8215, 0.0852, 0.8729], ["N", 0.9649, 0.4271, 0.2615], ["N", 0.8684, 0.8331, 0.3845], ["Er", 0.5666, 0.302, 0.7033], ["O", 0.1619, 0.3854, 0.7283], ["Er", 0.0996, 0.336, 0.6066], ["Er", 0.4989, 0.7438, 0.8451], ["Er", 0.4371, 0.1317, 0.265], ["Er", 0.8381, 0.7469, 0.7986], ["Al", 0.7353, 0.867, 0.3593], ["Er", 0.0796, 0.8219, 0.5554], ["O", 0.7228, 0.4556, 0.492], ["O", 0.6241, 0.057, 0.6325], ["O", 0.2306, 0.7771, 0.5924], ["Er", 0.0903, 0.6822, 0.7734], ["Er", 0.7825, 0.385, 0.8042], ["N", 0.0881, 0.2298, 0.3002], ["Er", 0.884, 0.1849, 0.2864], ["Er", 0.8007, 0.6825, 0.465], ["Er", 0.8797, 0.978, 0.5205], ["N", 0.499, 0.2134, 0.3471], ["O", 0.2402, 0.2972, 0.647], ["Al", 0.5022, 0.4643, 0.7799], ["Er", 0.4298, 0.0577, 0.817], ["O", 0.5586, 0.1458, 0.5439], ["O", 0.271, 0.5636, 0.6168], ["Er", 0.882, 0.4648, 0.6571], ["Er", 0.4426, 0.4568, 0.4787], ["O", 0.539, 0.8006, 0.2406], ["Al", 0.367, 0.9211, 0.7174], ["O", 0.8264, 0.9713, 0.2992], ["O", 0.9814, 0.6616, 0.3918], ["O", 0.9518, 0.973, 0.8087], ["O", 0.0196, 0.4577, 0.7841], ["O", 0.5801, 0.6765, 0.6578], ["Er", 0.1779, 0.816, 0.4254], ["Er", 0.8144, 0.5399, 0.2517], ["Al", 0.8786, 0.6931, 0.3478], ["O", 0.6471, 0.5667, 0.2372], ["Al", 0.2439, 0.693, 0.6508], ["Er", 0.1091, 0.3568, 0.4579], ["N", 0.1783, 0.0327, 0.3863], ["Er", 0.2142, 0.4701, 0.807], ["N", 0.0808, 0.656, 0.6839], ["Al", 0.8875, 0.9612, 0.6372], ["O", 0.1765, 0.1299, 0.7254], ["N", 0.0027, 0.8885, 0.6334], ["Er", 0.6048, 0.3512, 0.5694], ["O", 0.761, 0.0709, 0.5084], ["N", 0.7586, 0.4855, 0.3354], ["Er", 0.6517, 0.3599, 0.4224], ["Er", 0.7217, 0.7714, 0.2519], ["O", 0.5841, 0.3694, 0.7859], ["O", 0.7087, 0.7914, 0.4875], ["Er", 0.4143, 0.9971, 0.6001], ["O", 0.4431, 0.4128, 0.7111], ["Er", 0.2265, 0.1202, 0.4939], ["N", 0.4145, 0.8165, 0.6786], ["O", 0.3576, 0.9574, 0.4659], ["N", 0.434, 0.24, 0.4599], ["O", 0.982, 0.1159, 0.4408], ["N", 0.5378, 0.5069, 0.5599], ["Al", 0.2606, 0.3085, 0.7243], ["Al", 0.2154, 0.3796, 0.3427], ["Al", 0.8492, 0.047, 0.809], ["O", 0.8957, 0.6058, 0.8186], ["O", 0.2268, 0.0992, 0.2549], ["O", 0.3325, 0.5063, 0.2965], ["Er", 0.0553, 0.0001, 0.3073], ["N", 0.9079, 0.3669, 0.442], ["Er", 0.7927, 0.1418, 0.4292], ["Er", 0.9256, 0.4924, 0.5106], ["O", 0.6461, 0.1892, 0.8387], ["Er", 0.4838, 0.9994, 0.375], ["Al", 0.1009, 0.0033, 0.7737], ["Er", 0.5794, 0.8471, 0.6185], ["O", 0.8755, 0.6609, 0.5463], ["O", 0.246, 0.0826, 0.82], ["O", 0.7884, 0.2437, 0.3446], ["Er", 0.7309, 0.6582, 0.6018], ["N", 0.6567, 0.9447, 0.792], ["N", 0.334, 0.3528, 0.3811], ["O", 0.5007, 0.0867, 0.7348], ["O", 0.363, 0.662, 0.7835], ["O", 0.6126, 0.5363, 0.4173], ["Er", 0.4218, 0.4884, 0.631], ["O", 0.9649, 0.1104, 0.5926], ["H", 0.5321, 0.4309, 0.2422], ["H", 0.0661, 0.4796, 0.2534], ["H", 0.9223, 0.3939, 0.2255], ["H", 0.5363, 0.8844, 0.2396], ["H", 0.4541, 0.9285, 0.9138], ["H", 0.2729, 0.5886, 0.9153], ["H", 0.3305, 0.4862, 0.9075], ["H", 0.2715, 0.1784, 0.8207]]}, "definitions": "The barrier for holes is the channel's valence edge less the insulator's, and that for electrons is the insulator's conduction edge less the channel's. By our own rule, the glass's valence edge passes over one filled level for every 20 anions, which in oxides usually puts it 0.2 to 0.7 eV under the highest, and with nitrogen can put it further. Its conduction edge passes over up to as many empty levels that are spread over fewer than ten atoms.", "run_times": ["r²SCAN and HSE06 on the channel in our DFT code, 2 runs (3 to 12 atoms): 24 to 45 s each on 16 vCPUs (AMD EPYC, Intel Xeon).", "melt, quench and vibrations of the glass with PET-MAD, 6 runs (106 atoms): 1,478 to 2,058 s each on 4 vCPUs (AMD EPYC).", "r²SCAN relaxation of the glass in our DFT code, 6 runs (106 atoms): 102 to 420 s each on 16 vCPUs (AMD EPYC).", "levels of the glass in our DFT code, once with HSE06 and twice with dielectric-dependent PBE0, 6 runs (106 atoms): 199 to 638 s each on 16 vCPUs (AMD EPYC, Intel Xeon).", "melt and quench of the film with PET-MAD, 16 runs (143 atoms): 1,095 to 1,635 s each on 4 vCPUs (AMD EPYC, Intel Xeon).", "relaxation of the sheet on the film with PET-MAD and D3, 16 runs (179 atoms): 256 to 771 s each on 4 vCPUs (AMD EPYC, Intel Xeon).", "r²SCAN+rVV10 relaxation of the stack in our DFT code, 16 runs (179 atoms): 114 to 290 s each on 16 vCPUs (AMD EPYC, Intel Xeon)."]}